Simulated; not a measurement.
{"formula": "Ni2SnS3", "space_group": "P-3m1", "property": "relaxed structure and formation energy", "method": {"name": "r²SCAN", "program": "dft", "known_error": "On magnetic metals in our tests, it missed measured formation enthalpies by 0.08 eV per atom and volumes by 2% on average. Its competing phases and elements may have used any of our builds. Put on one zero, their energies agreed within 0.13 meV per atom in nine of ten, but about one magnetic run in fifty ended in another state."}, "notes": ["A learned potential took the relaxation's first steps, and DFT finished it. No distortion of lower symmetry was looked for, except any that an order of spins or orbitals brings, so the crystal may be unstable against one.", "The values with spin–orbit coupling rest on a further run, with no atom moved and the spins started along c. All the others leave it out.", "The hull is built from a list of measured and predicted phases of these elements, in the same method. Most of those were relaxed by a learned potential and then loosely by DFT, which in a few left the potential's cell as it was.", "In our tests the cohesive energies of 22 transition metals missed by 0.4 eV per atom on average, and a compound carries its elements' errors in proportion.", "The states at the Fermi level are averaged over about 0.1 eV.", "A label such as Ni1 counts that element's sites, in the structure's order.", "Our list of phases has no other structure of this formula, so none was compared.", "Without a U, r²SCAN can turn an insulating sulfide or selenide with moments into a metal, as r²SCAN did GaV₄S₈ in our tests, though most such metals had no gap in HSE06 either.", "r²SCAN can give a metal moments that are too large, or that the real one lacks, and can choose the wrong order."], "caution": "Some of these results are doubtful; see the notes after them.", "values": {"formation_energy_eV_per_atom": -0.428, "energy_above_hull_meV_per_atom": 59, "cohesive_energy_eV_per_atom": 4.0, "band_gap_eV": 0.0, "states_at_fermi_level_per_eV_per_atom": 0.29, "unenhanced_sommerfeld_coefficient_mJ_per_K2_per_mol_of_atoms": 0.69, "density_g_per_cm3": 5.28, "volume_Å3_per_atom": 17.42, "magnetic_order": "antiferromagnetic", "kind_of_order_is_decided_in_this_method": true, "net_moment_μB_per_formula_unit": 0.0, "formation_energy_with_spin_orbit_eV_per_atom": -0.425, "band_gap_with_spin_orbit_eV": 0.0, "states_at_fermi_level_with_spin_orbit_per_eV_per_atom": 0.3, "dimensions_of_bonding": 3, "is_polar": false, "nearest_neighbours_Å": {"Ni–S": 2.23, "Sn–S": 2.73}, "neighbours": {"Ni1": "6 S at 2.39 Å [NiS₆ octahedron, angles 80 to 100°]", "Ni2": "4 S at 2.23 Å and 2 Sn at 2.80 Å [NiS₄ square]", "Sn": "3 S at 2.73 Å and 3 Ni at 2.80 Å", "S": "3 Ni (2 at 2.23 and 1 at 2.39 Å) and 1 Sn at 2.73 Å"}, "shortest_distances_of_other_pairs_Å": {"Ni–Ni": 3.44}, "lowest_mixture_of_other_formulas": [{"formula": "NiS", "space_group": "P6_3/mmc", "share_of_atoms": 0.667, "formation_energy_eV_per_atom": -0.486}, {"formula": "SnS", "space_group": "Pnma", "share_of_atoms": 0.333, "formation_energy_eV_per_atom": -0.488, "structure_is_from": "the Materials Project"}], "energy_above_that_mixture_meV_per_atom": 59}, "structure": {"cell": {"a": 6.888, "c": 5.086}, "sites": [["Ni", "1a", 0, 0, 0], ["Ni", "3e", 0.5, 0, 0], ["Sn", "2d", "1/3", "2/3", 0.3883], ["S", "6i", 0.1769, 0.8231, 0.779]], "relaxed_in": "r²SCAN", "before_relaxation": {"source": "a calculated one from the Alexandria database", "space_group": "P-3m1", "cell": {"a": 6.874, "c": 5.095}, "sites": [["Ni", "1a", 0, 0, 0], ["Ni", "3e", 0.5, 0, 0], ["Sn", "2d", "1/3", "2/3", 0.3791], ["S", "6i", 0.1736, 0.8264, 0.7809]]}}, "notes_on_the_results": {"notes": ["Through its 6 S, Ni1 shares edges with 6 Ni, and corners with 6 Sn. Through its 4 S, Ni2 shares edges with 2 Ni and 2 Sn, and corners with 4 Ni (Ni–S–Ni 101°). Through its 3 S, Sn shares edges with 3 Ni, and corners with 3 Ni.", "The formation energy is relative to ferromagnetic fcc Ni, grey Sn and orthorhombic S₈.", "A non-collinear magnetic order, of which none was calculated, is likely to be lower.", "It has no gap, as the valence and conduction bands overlap, by at least 0.51 eV.", "With spin–orbit coupling it has no gap, as the valence and conduction bands overlap by at least 0.51 eV. Without it there is none, as they overlap by at least 0.51 eV. The two overlaps come from different k-points, so a change in them needn't all be the coupling's."]}, "run_times": {"relaxation_and_ground_state": ["The learned potential PET-OMat, first guess at the structure, which DFT may not use (12 atoms): 10 s on 4 vCPUs (Intel Xeon).", "r²SCAN single point, 6 runs (12 atoms): from 13 s (60 k-points, spin-polarised) to 27 s (243 k-points, spin-polarised, light settings) on 4 vCPUs (AMD EPYC), summing to 2.0 min.", "r²SCAN single point, 16 runs (spin-polarised): from 7 s (12 atoms, 150 k-points, light settings) to 83 s (24 atoms, 288 k-points) on 16 vCPUs (AMD EPYC), summing to 5.5 min.", "r²SCAN relaxation, 2 runs (spin-polarised): 19 s (12 atoms, 243 k-points, 7 steps) and 2.2 min (24 atoms, 288 k-points, 5 steps) on 16 vCPUs (AMD EPYC).", "r²SCAN single point with band energies, 3 runs (24 atoms, 288 k-points, spin-polarised): from 73 s (bands at 34 k-points) to 2.1 min (bands at 185 k-points) on 16 vCPUs (AMD EPYC), summing to 4.7 min.", "r²SCAN single point with density of states (24 atoms, 45 k-points, 360-point k-mesh for the density of states, spin-polarised): 39 s on 16 vCPUs (AMD EPYC).", "r²SCAN+SOC single point with density of states (24 atoms, 45 k-points, 360-point k-mesh for the density of states): 2.1 min on 16 vCPUs (AMD EPYC).", "r²SCAN+SOC single point with band energies (24 atoms, 45 k-points, bands at 14 k-points): 74 s on 16 vCPUs (AMD EPYC).", "Together these used 4.6 vCPU-hours."]}}